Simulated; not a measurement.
{"formula": "Zr2PdIn", "space_group": "P4/mmm", "property": "electric field gradients and quadrupole couplings", "method": {"name": "r²SCAN", "program": "our DFT code", "known_error": "In our tests on 74 crystals, 83 quadrupole couplings of various elements lay typically 10% from the measured ones, and within 25% four times in five, though small ones can be far off."}, "notes": ["The gradients are for atoms at rest. Vzz is the tensor's principal value of largest size. A coupling is the size of eQVzz/h, for the isotope's tabulated quadrupole moment Q (Stone, IAEA, INDC(NDS)-0833, 2021).", "Spin–orbit coupling is left out, which can move the gradients at and beside In. In our tests it moved some heavy elements' by next to nothing, and Bi's in Bi₂Se₃ by over half.", "The gradient at Pd is what is left of large parts that cancel. In our repeats of gradients over 0.3 × 10²¹ V/m² that passed our other checks, our DFT code's and VASP's sizes differed by over a quarter at 3 of 36 sites of Pd and 12 of 55 of Pt."], "caution": "Some of these results are doubtful; see the notes after them.", "values": {"sites": {"Zr": {"Vzz_1e21_V_per_m2": 1.04, "asymmetry": 0.0, "isotope": "91Zr", "quadrupole_coupling_size_MHz": 4.43, "highest_NQR_line_MHz": 1.33}, "Pd": {"Vzz_1e21_V_per_m2": -1.46, "asymmetry": 0.0, "isotope": "105Pd", "quadrupole_coupling_size_MHz": 23.3, "highest_NQR_line_MHz": 6.99}, "In": {"Vzz_1e21_V_per_m2": -12.5, "asymmetry": 0.0, "Vzz_axis": "along c", "isotope": "115In", "quadrupole_coupling_size_MHz": 234, "highest_NQR_line_MHz": 38.9}}}, "structure": {"cell": {"a": 3.119, "c": 8.25}, "sites": [["Zr", "2g", 0, 0, 0.2285], ["Pd", "1c", 0.5, 0.5, 0], ["In", "1d", 0.5, 0.5, 0.5]], "relaxed_in": "r²SCAN", "starting_structure": "a calculated one from the Alexandria database"}, "ground_state": {"method": "r²SCAN", "program": "our DFT code", "energy_above_hull_meV_per_atom": 80, "magnetic_order": "none"}, "notes_on_the_results": {"notes": ["By Löwdin's projections, In's p orbital along the axis of Vzz holds 0.96 electrons, and the two across it 0.74 each on average. These counts move charge from anions to cations, so they compare only between sites with like neighbours, and to about 0.03 electron. In our tests such counts followed large changes of a gradient, but not always those of about 10%.", "At Zr and Pd, a coarser mesh of k-points may change the gradient by up to a quarter, or by 0.04 × 10²¹ V/m² where it is small."]}, "run_times": {"this_property": ["Our DFT code, r²SCAN single point with electric field gradients (4 atoms, 12,500 k-points): 14 s on 16 vCPUs (AMD EPYC).", "Our DFT code, r²SCAN single point with electric field gradients (4 atoms, 4,732 k-points): 17 s on 4 vCPUs (AMD EPYC).", "Our DFT code, r²SCAN single point (4 atoms, 2,700 k-points): 16 s on 4 vCPUs (AMD EPYC).", "Together these used 5.9 vCPU-minutes."]}}